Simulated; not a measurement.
{"formula": "RbFeP2O7", "space_group": "P2_1/c", "property": "orbital make-up of the electronic states", "method": {"name": "r²SCAN+U (U = 2.5 eV on Fe), with Löwdin's projections of the states", "program": "our DFT code", "known_error": "In our tests on eleven compounds of Cr to Ni, VASP's U, which acts on other orbitals than our DFT code's, gave the d states 1 to 9 points more of the valence edge, in one made the lowest empty state another band's, and moved the d states' centre up by up to 0.4 eV and the anion's p down by up to 0.6 in the five where those were compared, while another choice of orbitals often changes a share by 10 to 60% of itself."}, "notes": ["Our DFT code projects the states on free atoms' orbitals, made orthogonal by Löwdin's method, and our own script averages over energy, so counts and shares are approximate.", "A shell's centre is the mean energy of the middle 80% of its filled states, over all its element's atoms, and its marks are the means around their 10% and 90% points. Its count includes its share of the bonds, so a formally empty shell has one too.", "What a shell has below the lowest energy that is counted, as in the 2s bands of N, O and F, is left out, so its count can be short.", "Energies are from the valence-band top, and states are counted down to −12 eV, or −17 for Rb 4p. A shell may have gaps between its marks, so its centre is a mean and needn't be a level. Weight in a distant band can pull a mark far out, and the centre too.", "The U lowers the filled states of the shell that it acts on and raises the empty ones, so these figures depend on its size.", "The shares of the highest filled and the lowest empty state are means over any states that are degenerate with them. Those within 0.3 eV can differ, since a flatter band nearby can outweigh that state.", "The rest of the states lies in shells that aren't named, such as most elements' outer s, or in no orbital, as between the atoms. Most metals' empty p shells aren't projected on, so their neighbours' counts and shares take in part of that weight.", "These states are calculated without spin–orbit coupling, which would split Rb 4p.", "The remaining notes are on the crystal's structure and ground state.", "In our tests on oxides, the gap in r²SCAN with a U missed measured ones by 0.5 eV on average, and was about as often too wide as too narrow.", "r²SCAN+U can choose the wrong magnetic order, or give one to a crystal that really has none."], "structure": {"cell": {"a": 7.509, "b": 10.04, "c": 8.317, "beta": 105.71}, "sites": [["Rb", "4e", 0.185, 0.1862, 0.0498], ["Fe", "4e", 0.2373, 0.5996, 0.2595], ["P", "4e", 0.1326, 0.5952, 0.8318], ["P", "4e", 0.4347, 0.6333, 0.6871], ["O", "4e", 0.0036, 0.5039, 0.2731], ["O", "4e", 0.0859, 0.7347, 0.7607], ["O", "4e", 0.149, 0.5869, 0.0152], ["O", "4e", 0.3208, 0.6044, 0.5109], ["O", "4e", 0.3319, 0.5556, 0.8075], ["O", "4e", 0.371, 0.0761, 0.77], ["O", "4e", 0.444, 0.7201, 0.2369]], "relaxed_in": "r²SCAN+U (U = 2.5 eV on Fe)", "starting_structure": "a measured one from the Crystallography Open Database"}, "values": {"filled_shells": {"Rb 4p": {"electrons_per_atom": 6.0, "centre_eV": -8.3, "lower_mark_eV": -8.4, "upper_mark_eV": -7.9}, "Fe 3d": {"electrons_per_atom": 5.6, "centre_eV": -5.73, "lower_mark_eV": -7.6, "upper_mark_eV": -1.9}, "P 3p": {"electrons_per_atom": 1.1, "centre_eV": -5.24, "lower_mark_eV": -8.6, "upper_mark_eV": -2.2}, "O 2p": {"electrons_per_atom": 5.1, "centre_eV": -2.85, "lower_mark_eV": -6.9, "upper_mark_eV": -0.5}}, "shares_within_0.3_eV_of_the_valence_band_top_percent": {"O 2p": 96, "Fe 3d": 2, "the rest": 1}, "shares_within_0.3_eV_of_the_conduction_band_bottom_percent": {"Fe 3d": 90, "O 2p": 8, "P 3p": 1, "the rest": 1}, "shares_of_the_highest_filled_state_percent": {"O 2p": 96, "Fe 3d": 2, "the rest": 1}, "shares_of_the_lowest_empty_state_percent": {"Fe 3d": 92, "O 2p": 6, "P 3p": 1, "the rest": 1}}, "ground_state": {"method": "r²SCAN+U", "program": "our DFT code", "energy_above_hull_meV_per_atom": 0, "magnetic_order": "antiferromagnetic"}, "notes_on_the_results": {"notes": ["The highest energy at which Rb 4p holds most of the states is −8.14 eV, with no empty range between that and the next filled states."]}, "run_times": {"this_property": ["Our DFT code, r²SCAN+U single point with density of states (44 atoms, 36 k-points, 336-point k-mesh for the density of states, spin-polarised): 5.3 min on 16 vCPUs (AMD EPYC)."]}}